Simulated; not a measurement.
{"formula": "RbCuCl3", "space_group": "C2/c", "property": "orbital make-up of the electronic states", "method": {"name": "r²SCAN+U+rVV10 (U = 3 eV on Cu), with Löwdin's projections of the states", "program": "our DFT code", "known_error": "In our tests on eleven compounds of Cr to Ni, VASP's U, which acts on other orbitals than our DFT code's, gave the d states 1 to 9 points more of the valence edge, in one made the lowest empty state another band's, and moved the d states' centre up by up to 0.4 eV and the anion's p down by up to 0.6 in the five where those were compared, while another choice of orbitals often changes a share by 10 to 60% of itself."}, "notes": ["Our DFT code projects the states on free atoms' orbitals, made orthogonal by Löwdin's method, and our own script averages over energy, so counts and shares are approximate.", "A shell's centre is the mean energy of the middle 80% of its filled states, over all its element's atoms, and its marks are the means around their 10% and 90% points. Its count includes its share of the bonds, so a formally empty shell has one too.", "Energies are from the valence-band top, and states are counted down to −12 eV, or −17 for Rb 4p and Cl 3p. A shell may have gaps between its marks, so its centre is a mean and needn't be a level. Weight in a distant band can pull a mark far out, and the centre too.", "The U lowers the filled states of the shell that it acts on and raises the empty ones, so these figures depend on its size.", "The shares of the highest filled and the lowest empty state are means over any states that are degenerate with them. Those within 0.3 eV can differ, since a flatter band nearby can outweigh that state.", "The rest of the states lies in shells that aren't named, such as most elements' outer s, or in no orbital, as between the atoms. Most metals' empty p shells aren't projected on, so their neighbours' counts and shares take in part of that weight.", "These states are calculated without spin–orbit coupling, which would split Rb 4p.", "The remaining notes are on the crystal's structure and ground state.", "In our tests on five chlorides and bromides, the gap in r²SCAN with a U was up to 1.5 eV too narrow.", "r²SCAN+U+rVV10 can choose the wrong magnetic order, or give one to a crystal that really has none."], "caution": "The crystal's structure or ground state is in some doubt; see the notes after the results.", "structure": {"cell": {"a": 11.936, "b": 6.847, "c": 12.111, "beta": 90.8}, "sites": [["Rb", "8f", 0.1665, 0.4798, 0.3733], ["Cu", "4a", 0, 0, 0], ["Cu", "4e", 0, 0.9582, 0.25], ["Cl", "8f", 0.075, 0.2036, 0.1379], ["Cl", "8f", 0.0845, 0.2753, 0.6433], ["Cl", "8f", 0.1644, 0.0179, 0.9054]], "relaxed_in": "r²SCAN+U+rVV10 (U = 3 eV on Cu)", "starting_structure": "a calculated one from the Materials Project"}, "values": {"filled_shells": {"Rb 4p": {"electrons_per_atom": 6.0, "centre_eV": -8.93, "lower_mark_eV": -9.0, "upper_mark_eV": -8.9}, "Cu 3d": {"electrons_per_atom": 9.3, "centre_eV": -3.36, "lower_mark_eV": -4.9, "upper_mark_eV": -1.5}, "Cl 3p": {"electrons_per_atom": 5.6, "centre_eV": -1.83, "lower_mark_eV": -4.0, "upper_mark_eV": -0.5}}, "shares_within_0.3_eV_of_the_valence_band_top_percent": {"Cl 3p": 81, "Cu 3d": 18, "the rest": 2}, "shares_within_0.3_eV_of_the_conduction_band_bottom_percent": {"Cu 3d": 54, "Cl 3p": 44, "the rest": 3}, "shares_of_the_highest_filled_state_percent": {"Cl 3p": 85, "Cu 3d": 14, "the rest": 1}, "shares_of_the_lowest_empty_state_percent": {"Cu 3d": 55, "Cl 3p": 42, "the rest": 3}}, "ground_state": {"method": "r²SCAN+U+rVV10", "program": "our DFT code", "energy_above_hull_meV_per_atom": 0, "magnetic_order": "antiferromagnetic"}, "notes_on_the_results": {"notes": ["The highest energy at which Rb 4p holds most of the states is −8.85 eV, and the next band begins 3.45 eV above that.", "The remaining notes are on the crystal's structure and ground state.", "The electrons with a U may settle in several states, and this is the lowest that a search found in this cell."]}, "run_times": {"this_property": ["Our DFT code, r²SCAN+U+rVV10 single point with density of states (40 atoms, 36 k-points, 200-point k-mesh for the density of states, spin-polarised): 5.6 min on 16 vCPUs (AMD EPYC)."]}}